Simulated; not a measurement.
{"material": "amorphous B₇₃N₂₇ at 2.450 g/cm³", "nominal_atomic_percent": {"B": 73.0, "N": 27.0}, "how_its_cells_were_made": "Learned potentials (NEPs) cooled 6 melts of about 100 atoms (starting temperature 3600 to 3700 K) at 7.8 to 8.2 K/ps, at the stated density. Of several coolings of each, the amorphous one of lowest energy was annealed by the learned potential PET-MAD. The amorphous ones were 5 from NEP89. VASP, in r²SCAN+rVV10 without spin, then relaxed each glass's atoms at 0 K. Springs hindered gas molecules from forming while it was hot. The density is an input. So fast a quench leaves far more dangling bonds than a real film has, and the composition may really crystallise or unmix.", "remarks": ["Some of these results are doubtful; see the notes after them."], "cells": 5, "density": {"method": "It's an input.", "g_per_cm3": 2.45}, "pressure": {"method": "The static pressure at that density, in r²SCAN+rVV10 by our DFT code.", "known_error": "It was within 1.5 GPa of VASP's in 19 films. It depends on the quench, and isn't a prediction of a deposited film's stress.", "gpa": -3.1}, "thermal_conductivity": {"method": "Calculated by the harmonic theory of Allen and Feldman, in r²SCAN+rVV10 without spin, by our plane-wave PAW DFT code. That relaxed each cell's atoms again at its volume, to 0.003 eV/Å, and found its force constants by perturbation theory, at 500 eV and the k-point (¼, ¼, ¼). They were interpolated to 4×4×4 wavevectors, with the long-ranged forces of the Born charges. Those forces are left out in cells 2, 3 and 4, and the levels there are smeared by 0.05 eV. A mode's diffusivity sums its couplings to the others by the heat flux, and we gave that sum's delta function a Gaussian's standard deviation of 2.2 to 2.3 meV, which is four spacings of the lower half of the modes. The modes have Bose–Einstein statistics, and the structure is frozen at every temperature. Anharmonicity, the long free paths of sound waves, any electrons' heat and a film's interfaces are left out.", "known_error": "It failed its check, and can read far too low. For 17 films of silicon nitride, silicon and carbon at room temperature, it gave a median 0.7 of the measured value, and 0.4 to 1.0 for eight in ten. It told them apart no better than one constant does. Hydrogenated silicon came out at a third of the measured value, and a bulk diamond-like carbon at under a tenth. Three carbon films read 0.8 to 1.5 at room temperature, and 0.4 to 0.9 at 100 K.", "numerical_tests": "In tests on ten networks' cells, more k-points moved the value at 300 K by 1% or less, and the Born charges' forces by up to 3%. Twice the atoms raised silicon's by 11%. VASP's force constants, with our own sum, agreed within about 1% in one cell.", "cautions": ["Some of these results are doubtful; see the notes after them."], "at_300_k_w_per_m_k": 1.73, "its_standard_error_over_the_cells": 0.05, "by_cell_at_300_k_w_per_m_k": {"1": 1.65, "2": 1.71, "3": 1.7, "4": 1.92, "5": 1.67}, "thermal_diffusivity_at_300_k_mm2_per_s": 0.722, "by_temperature_w_per_m_k": {"100 K": 0.46, "150 K": 0.832, "200 K": 1.19, "250 K": 1.49, "300 K": 1.73, "400 K": 2.07, "500 K": 2.29, "600 K": 2.43}, "notes_on_the_results": {"cautions": ["In cell 4, some interpolated modes away from Γ are imaginary, and are left out.", "In cells 3, 4 and 5, halving or doubling the Gaussian changes the value at 300 K by 10 to 11%.", "In every cell, halving or doubling the Gaussian changes the value at 100 K by 23 to 32%.", "Cell 2: Its response to a field was very uneven, or off by over 10% by the program's estimate, so it was run again without the field.", "Cell 4: Its response to a field was very uneven, or off by over 10% by the program's estimate, so it was run again without the field."]}}, "minimum_thermal_conductivity": {"method": "Cahill and Pohl's formula, for comparison, with the speeds of sound from Voigt's averages of VASP's r²SCAN+rVV10 elastic constants. For those a learned potential proposed how the ions follow a strain.", "known_error": "For 17 films, the value at 300 K was a median 0.75 of the measured one, and 0.55 to 1.5 for eight in ten. It told them apart no better than one constant does.", "longitudinal_and_transverse_speeds_km_per_s": [12.4, 7.55], "at_300_k_w_per_m_k": 1.9, "at_high_temperature_w_per_m_k": 3.9}, "thermodynamics": {"method": "Our harmonic sums over the same r²SCAN+rVV10 modes of our DFT code, at constant volume.", "known_error": "They weren't checked against measurements. They leave out anharmonicity, expansion, the glass transition and the configurational entropy.", "heat_capacity_j_per_g_k": {"100 K": 0.147, "150 K": 0.344, "200 K": 0.567, "250 K": 0.783, "300 K": 0.978, "400 K": 1.29, "500 K": 1.5, "600 K": 1.65}, "vibrational_entropy_at_300_k_j_per_k_and_mole_of_atoms": 6.9, "zero_point_energy_mev_per_atom": 132.0}, "vibrations": {"method": "Our sums over the same harmonic r²SCAN+rVV10 modes and Allen–Feldman diffusivities of our DFT code, with the cells pooled. A participation ratio is 1 where all atoms share a mode's energy equally.", "known_error": "They weren't checked against measurements. In four cells of various glasses, VASP's wavenumbers agreed within about 5 cm⁻¹ (root mean square). So small a cell describes the lowest band poorly, and overstates a localised mode's participation ratio.", "columns": ["per cent of the modes", "their mean diffusivity in mm²/s", "per cent of the conductivity at 300 K", "their mean participation ratio at Γ", "per cent of the infrared intensity at Γ, by the Born charges of cells 1 and 5"], "by_wavenumber_per_cm": {"0 to 100": [0.3, 5.431, 4.7, 0.06, 0.0], "100 to 200": [2.7, 1.767, 13.9, 0.35, 0.9], "200 to 300": [6.2, 0.954, 15.9, 0.41, 1.7], "300 to 400": [8.4, 0.79, 16.0, 0.43, 2.1], "400 to 500": [10.9, 0.687, 15.5, 0.48, 3.8], "500 to 600": [12.1, 0.609, 12.9, 0.51, 3.9], "600 to 700": [12.3, 0.56, 9.9, 0.48, 5.5], "700 to 800": [10.1, 0.497, 5.7, 0.44, 6.6], "800 to 900": [8.4, 0.384, 2.9, 0.36, 4.9], "900 to 1000": [7.6, 0.276, 1.4, 0.32, 7.3], "1000 to 1100": [6.8, 0.192, 0.7, 0.27, 8.3], "1100 to 1200": [6.0, 0.145, 0.3, 0.21, 14.7], "1200 to 1300": [4.5, 0.121, 0.2, 0.16, 17.0], "1300 to 1400": [2.6, 0.091, 0.0, 0.11, 14.9], "1400 to 1500": [0.9, 0.049, 0.0, 0.06, 7.5], "1500 to 1600": [0.1, 0.01, 0.0, 0.02, 0.8]}}, "notes_on_the_results": {"remarks": ["1 of the 6 melts ended with crystallites or stacked layers, and is left out."]}, "run_times": ["r²SCAN+rVV10 relaxation, perturbation theory with a field and Allen–Feldman sums in our DFT code, 4 runs (100 atoms): 369 to 422 s each on 16 vCPUs (AMD EPYC).", "r²SCAN+rVV10 relaxation, perturbation theory and Allen–Feldman sums in our DFT code, 3 runs (100 atoms): 241 to 349 s each on 16 vCPUs (AMD EPYC)."]}